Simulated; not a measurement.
{"subject": "Diffusion of one Ta adatom on monolayer WS₂ under 3% of biaxial tension", "series": ["Adatoms on monolayer WS₂ under 3% of biaxial tension, in which the adatom changes", "Ta adatoms on monolayer WS₂, under strain, in which the biaxial strain changes"], "substrate": "The cell has W₁₆S₃₂ and one adatom, in 13.06 × 13.06 Å at 60°, and is 18.6 Å high. The sheet is free-standing, with no atom held, and its unstrained r²SCAN+rVV10 lattice constant is 3.170 Å. The clean slab was relaxed in each semilocal method, also from one random shake, which found nothing lower by over 0.02 eV.", "method": {"r²SCAN+rVV10": "Plane-wave PAW in the DFT code, with a cutoff of 450 eV (the middle of a smooth one), 2 × 2 k-points centred on Γ, Gaussian smearing of 0.01 eV extrapolated to zero, and a dipole correction. Spin is collinear, with a free moment. Each site and saddle is converged to 0.03 eV/Å on DFT's own forces, and each saddle's DFT curvature along its path is negative or nearly zero, unless a doubt says otherwise. Forces had an SCF tolerance of 1e-6 eV an atom, which is looser than the default. Each energy had the default, and the program's search for lower electronic states.", "rev-vdW-DF2": "Converged in the same way at its own lattice constant (+0.1%), with a cutoff of 420 eV. Its points began at r²SCAN+rVV10's, and it had no search of its own for other sites or paths.", "PBEsol": "Converged in the same way at its own lattice constant (-0.8%), with a cutoff of 420 eV. Its points began at r²SCAN+rVV10's, and it had no search of its own for other sites or paths.", "HSE06+D3(BJ)": "Single points on r²SCAN+rVV10's structures, at 420 eV, with the search for lower electronic states. D3 has its published weights, under which its coefficients can jump along a path, so the barriers are HSE06's without it. Only each route's highest saddle was repeated.", "search": "The learned potential PET-MAD-S v1.6.0, corrected to this case's 32 r²SCAN+rVV10 points, proposed the structures. From 6 unlike places it found 4 sites and traced 4 paths between sites. Exchange with the surface's atoms isn't covered. Every energy here is DFT's, but which sites a saddle joins, and the stability of each point in other directions, rest on that corrected potential.", "left_out": "The energies have no zero-point or thermal part, and no spin–orbit coupling. The cell is neutral, and the surface has no defects but those named."}, "known_errors": ["Against 87 measured barriers on flat faces, mostly of metals, r²SCAN+rVV10's median error is 26% (0.08 eV), more often too high than too low, which misses our mark of 20%. Between cases that share an adatom or a substrate and differ by over 0.1 eV, it has the right order in 169 of 186 pairs, with a mean error of 47% of the mean difference. The measurements have errors too, and those of different laboratories sometimes differ severalfold. Only 9 of them aren't on metals (Ge(001), Si(001), TiO2(110), graphene), and there the median error is 31% (0.09 eV), or 26% in PBEsol.", "Against 26 measured adsorption energies of metal atoms, nearly all on metals, r²SCAN+rVV10's median error is 26% (0.53 eV; always guessing the measured median gives 15%), and it binds too strongly in 21. That misses our mark of 10%.", "A harder search from other starts, begun on another potential, was made for 10 random cases of this sort. It changed 1 of 8 barriers by over 0.03 eV (+0.03 eV), and 1 more had a value in only one of the searches. Rearranged structures are only met by chance, and it met one over 0.1 eV below the usual search's lowest in none of those cases. In one its lowest site was 0.4 eV (15%) higher.", "In 5 random cases on sheets, a wider cell changed barriers by a mean of 0.01 eV (2% of their mean size) and at most 0.02 eV, and adsorption energies by a mean of 0.03 eV (1% of their mean size) and at most 0.08 eV. In 1 case the larger cell gave no barrier."], "meanings": "An adsorption energy is from the clean slab and the free atom, and is negative where the atom binds. A barrier for hopping is the highest saddle on the lowest route that was found from the adatom's lowest site to a copy of it, less that site's energy. A structure counts as rearranged, and not as a site, if an atom of the slab has left its place, or if the adatom lies over 2 Å below where it would touch the slab from above (by covalent radii).", "doubts": ["Some of these results are doubtful; see the notes after them."], "energies_eV": {"adsorption energy": {"r²SCAN+rVV10": -3.295, "rev-vdW-DF2": -3.379, "PBEsol": -3.934, "HSE06+D3(BJ)": -3.478}, "adsorption energy in the rearranged structure": {"r²SCAN+rVV10": -4.845}}, "not_found": ["r²SCAN+rVV10 has no barrier for hopping in the easiest direction, as the paths that were tried lead down into a rearranged structure."], "agreement_between_methods": ["The adsorption energy spans 0.639 eV among these 4 methods, or 18% of their mean size.", "They agree on the sign of each energy that more than one of them gives."], "sites_and_saddles_in_r²SCAN+rVV10": {"lowest site": {"nearest_neighbours_A": "2 S at 2.33, 1 W at 2.41", "height_over_the_clean_slab's_outermost_atom_A": 0.13, "most_displaced_atom_of_the_slab": "S, by 0.82 Å", "adatom's_Bader_charge_e": 1.32, "adatom's_Hirshfeld_moment_muB": 0.31, "cell's_moment_muB": 1.0, "highest_filled_and_lowest_empty_level_at_the_sampled_k_points_from_the_vacuum_eV": {"r²SCAN+rVV10": [-4.72, -4.31], "HSE06+D3(BJ)": [-4.93, -4.07]}, "atoms_around_the_adatom_A": "Ta 0.00 0.00 0.00; S -0.94 -2.12 0.29; S 1.37 1.87 0.29; W -0.82 0.47 -2.22; S -2.19 1.26 -0.37; S 2.34 -1.35 0.03; W 2.54 0.61 -1.50; W 0.74 -2.51 -1.50; S -0.79 -1.64 -3.22; S 1.03 1.50 -3.22; W 0.91 3.36 -1.65; W -2.45 -2.47 -1.65; S 2.38 -1.37 -2.99"}, "other site 1": {"energy_over_the_lowest_site_eV": 0.057, "nearest_neighbours_A": "2 S at 2.31, 1 W at 2.40", "height_over_the_clean_slab's_outermost_atom_A": 0.39, "most_displaced_atom_of_the_slab": "S, by 0.73 Å", "adatom's_Bader_charge_e": 1.3, "adatom's_Hirshfeld_moment_muB": 0.52, "cell's_moment_muB": 1.0, "highest_filled_and_lowest_empty_level_at_the_sampled_k_points_from_the_vacuum_eV": {"r²SCAN+rVV10": [-4.71, -4.14]}, "atoms_around_the_adatom_A": "Ta 0.00 0.00 0.00; S -0.29 -2.29 0.05; S 1.84 1.40 0.04; W -0.54 0.32 -2.32; S -2.03 1.17 -0.58; S 3.03 -1.75 -0.28; W 1.36 -2.72 -1.78; W 3.04 0.18 -1.78; W -1.92 -2.68 -1.87; W 1.37 3.01 -1.87; S -0.25 -1.78 -3.38; S 1.42 1.12 -3.38; S -3.57 -1.68 -0.43; S -0.33 3.94 -0.43; W -3.65 0.19 -2.04; W -1.98 3.07 -2.04"}, "rearranged structure": {"energy_over_the_lowest_site_eV": -1.55, "nearest_neighbours_A": "1 S at 2.18, 2 S at 2.56, 2 W at 2.69", "height_over_the_clean_slab's_outermost_atom_A": 0.41, "most_displaced_atom_of_the_slab": "S, by 2.13 Å, with its neighbours 1 Ta at 2.18 Å", "adatom's_Bader_charge_e": 1.43, "adatom's_Hirshfeld_moment_muB": 0.23, "cell's_moment_muB": 1.0, "highest_filled_and_lowest_empty_level_at_the_sampled_k_points_from_the_vacuum_eV": {"r²SCAN+rVV10": [-5.58, -5.07]}, "atoms_around_the_adatom_A": "Ta 0.00 0.00 0.00; S 1.23 -0.71 1.65; S -0.89 2.36 -0.41; S -2.49 -0.41 -0.41; W 0.75 1.52 -2.08; W -0.94 -1.41 -2.08; W 2.29 -1.32 -1.94; S -0.90 -3.25 -0.48; S 2.36 2.40 -0.48; W -2.54 1.47 -1.98; S 0.72 -0.41 -3.54; S 3.95 -0.40 -0.43; S 2.32 -3.22 -0.43"}}, "clean_surface": {"band_edges_on_a_Γ_centred_3x3_mesh_from_the_vacuum_eV": {"r²SCAN+rVV10": [-5.75, -4.52], "HSE06+D3(BJ)": [-5.95, -4.36]}, "the_same_at_the_k_points_of_the_adatom's_runs,_which_can_miss_the_edges": {"r²SCAN+rVV10": [-5.75, -4.23], "HSE06+D3(BJ)": [-5.95, -4.04]}}, "free_atom": {"moment_muB": {"r²SCAN+rVV10": 3.0, "rev-vdW-DF2": 3.0, "PBEsol": 3.0, "HSE06+D3(BJ)": 3.0}}, "notes_on_the_results": {"doubts": ["The search met a structure in which the atom has gone beneath the surface, or displaced or reacted with its atoms, and which is 1.55 eV lower in r²SCAN+rVV10. So any barriers are those of a metastable adatom, and the barrier to that structure, which wasn't calculated, may be lower."]}, "run_times": ["r²SCAN+rVV10 scan of a sheet's lattice constant in the DFT code (3 atoms): 13 s on 8 vCPUs (AMD EPYC).", "r²SCAN+rVV10 relaxation of a clean slab (48 atoms): 110 s on 16 vCPUs (AMD EPYC).", "search for sites and paths on the learned potential PET-MAD-S v1.6.0 (49 atoms): 154 s on 8 vCPUs (AMD EPYC).", "r²SCAN+rVV10 single points that steer the search in the DFT code, 6 runs (49 atoms): 11 to 19 s each on one H100.", "search for sites and paths on the learned potential PET-MAD-S v1.6.0, corrected to the DFT points so far, 4 runs (49 atoms): 180 to 2,278 s each on 8 vCPUs (AMD EPYC, Intel Xeon).", "r²SCAN+rVV10 points that settle a minimum, and its search for lower states, in the DFT code, 3 runs (49 atoms): 32 to 61 s each on one H100.", "r²SCAN+rVV10 points that settle a saddle, and its search for lower states, in the DFT code (49 atoms): 144 s on one H100.", "r²SCAN+rVV10 single point of a clean slab, with the search for lower states, in the DFT code (48 atoms): 198 s on 16 vCPUs (Intel Xeon).", "r²SCAN+rVV10 states of a free atom in the DFT code (1 atoms): 49 s on 8 vCPUs (AMD EPYC).", "r²SCAN+rVV10 single point of a clean slab, for its band edges, in the DFT code (48 atoms): 8 s on one H100.", "rev-vdW-DF2 scan of a sheet's lattice constant in the DFT code (3 atoms): 23 s on 8 vCPUs (AMD EPYC).", "rev-vdW-DF2 relaxation of a clean slab, 2 runs (48 atoms): 14 to 92 s each on 16 vCPUs (AMD EPYC, AMD EPYC 9755).", "rev-vdW-DF2 single point of a clean slab, with the search for lower states, in the DFT code (48 atoms): 46 s on 16 vCPUs (AMD EPYC).", "rev-vdW-DF2 states of a free atom in the DFT code (1 atoms): 31 s on 8 vCPUs (AMD EPYC).", "rev-vdW-DF2 points that settle a minimum, and its search for lower states, in the DFT code (49 atoms): 34 s on one H100.", "PBEsol scan of a sheet's lattice constant in the DFT code (3 atoms): 12 s on 8 vCPUs (AMD EPYC).", "PBEsol relaxation of a clean slab, 2 runs (48 atoms): 10 to 62 s each on 16 vCPUs (AMD EPYC, AMD EPYC 9755).", "PBEsol single point of a clean slab, with the search for lower states, in the DFT code (48 atoms): 61 s on 16 vCPUs (Intel Xeon).", "PBEsol states of a free atom in the DFT code (1 atoms): 16 s on 8 vCPUs (AMD EPYC).", "PBEsol points that settle a minimum, and its search for lower states, in the DFT code (49 atoms): 29 s on one H100.", "HSE06+D3(BJ) single point of a clean slab, with the search for lower states, in the DFT code (48 atoms): 33 s on one H100.", "HSE06+D3(BJ) states of a free atom in the DFT code (1 atoms): 51 s on 8 vCPUs (AMD EPYC).", "HSE06+D3(BJ) single point of a clean slab, for its band edges, in the DFT code (48 atoms): 16 s on one H100.", "HSE06+D3(BJ) single points, with the search for lower states, in the DFT code (49 atoms): 38 s on one H100."]}